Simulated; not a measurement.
{"material": "amorphous Er₀.₅Si₀.₅O₁.₀₇N₀.₄₆ on GaN", "family": "amorphous insulators on GaN and silicon carbide", "design": {"channel": "GaN", "host": "Si", "guest": "Er", "share": 0.5, "nitrogen": 0.3}, "what": "one cell of amorphous Er₀.₅Si₀.₅O₁.₀₇N₀.₄₆", "formula": "Er22N20O47Si22", "method": "Quenched from the melt with the learned potential PET-MAD, which also gave the vibrations, and relaxed with its cell in r²SCAN (our DFT code). The gap with vibrations is from one snapshot, so its difference from the gap at rest is noisy. A gap is at Γ. It passes over one filled level for every 20 anions, and up to as many empty ones that are spread over fewer than ten atoms. The optical permittivity is from r²SCAN in VASP.", "check_against_measurements": {"summary": "Barriers for holes were compared with 18 photoemission values from three groups, mostly of simple oxides on GaN. A change of insulator within one group's values was 0.63 eV off, against 1.03 eV for predicting no change, but among the metal oxides alone it was hardly better than predicting no change. Barriers for electrons failed the same check (1.6 eV off, no better than no change), and oxynitrides, the interface's own dipole and the other properties are unchecked.", "properties": {"barrier for holes": {"bar": "missed, with an error in a change of 0.63 eV, where 0.5 was allowed and predicting no change gives 1.03", "least_change_taken_as_resolved": "0.65 eV"}}, "failed": {"barrier for electrons": "an error in a change of 1.63 eV, against a bar of 0.50 and 1.60 for predicting no change"}}, "known_limit": "Against 12 measured cases on GaN and SiC, ten of this method's conduction edges were within about 0.8 eV, as often high as low. MgO's was about 3 eV too low, and that of an oxide of Al and Ti 1.5 eV too high. So a change in the barrier for electrons between insulators was no better than predicting none. Where our DFT code holds a lanthanide's 4f shell in the core, it uses pslibrary's PAW files with an added f projector. That projector was set by agreement with VASP, so a repeat in VASP isn't wholly independent.", "caveats": ["The learned potential treated Er as Y. DFT has Er with its 4f shell in the core, so the edges leave out any 4f levels.", "By our own rule, a cell is partly crystallised if its cations' strongest Bragg peak is over half a perfect crystal's. Glassy ones have 0.15 to 0.4 of it, and some lie between.", "The hybrid's gaps of these glasses can miss those of real films by about 2 eV either way. Silica's is 9.9 eV against a measured 8.9 (Afanas'ev and Stesmans, 2000), and MgO's barriers on GaN are 2.3 eV for holes and 0.1 for electrons, against a measured 1.2 and 2.8 (Supardan and colleagues, 2019)."], "quench_ps": 13.8, "partly_crystallised": false, "density_g_cm3": 6.085, "optical_permittivity_zz": 3.537, "gap_ev": {"r2scan": 3.94, "hse06": 4.839, "dielectric_dependent_pbe0": 5.852, "dielectric_dependent_pbe0_with_vibrations": 5.676}, "cations": {"Er": {"anions_around": 6.591, "median_bond_angstrom": 2.322}, "Si": {"anions_around": 4.0, "median_bond_angstrom": 1.681}}, "largest_force_left_ev_angstrom": 0.033, "structure_from_learned_potential": {"lattice_angstrom": [[11.468, 0.0, 0.0], [0.0, 11.468, 0.0], [0.0, 0.0, 11.468]], "sites_fractional": [["O", 0.6073, 0.9458, 0.7827], ["Er", 0.6242, 0.1956, 0.3701], ["O", 0.084, 0.2738, 0.5241], ["N", 0.8128, 0.8094, 0.595], ["Er", 0.9594, 0.5692, 0.0879], ["O", 0.3995, 0.0288, 0.6099], ["Er", 0.6558, 0.9811, 0.9593], ["N", 0.4706, 0.8787, 0.9919], ["O", 0.0797, 0.3255, 0.8051], ["Si", 0.2038, 0.2113, 0.5664], ["O", 0.2728, 0.313, 0.6463], ["Si", 0.4934, 0.4689, 0.9921], ["O", 0.6659, 0.0372, 0.2592], ["Si", 0.1055, 0.3193, 0.164], ["O", 0.8101, 0.3836, 0.0894], ["O", 0.9312, 0.1114, 0.3997], ["O", 0.1309, 0.1824, 0.1083], ["Si", 0.1373, 0.6434, 0.5219], ["Er", 0.2629, 0.5109, 0.1076], ["O", 0.1994, 0.7822, 0.8834], ["O", 0.045, 0.8999, 0.7576], ["Er", 0.9791, 0.3978, 0.635], ["Er", 0.7515, 0.3741, 0.9088], ["O", 0.4403, 0.5648, 0.7126], ["Si", 0.0005, 0.7693, 0.3333], ["O", 0.5293, 0.6254, 0.3437], ["N", 0.3594, 0.4802, 0.9381], ["N", 0.4702, 0.486, 0.151], ["Er", 0.2496, 0.9086, 0.7407], ["Si", 0.0244, 0.1026, 0.0439], ["O", 0.7936, 0.2239, 0.2746], ["N", 0.3698, 0.7053, 0.1675], ["Si", 0.8422, 0.8234, 0.9781], ["N", 0.6118, 0.5412, 0.9343], ["O", 0.2847, 0.2144, 0.4477], ["Si", 0.6979, 0.7613, 0.51], ["O", 0.7897, 0.8829, 0.1022], ["Si", 0.9092, 0.2511, 0.3766], ["N", 0.9623, 0.7438, 0.9773], ["Er", 0.2927, 0.8118, 0.3164], ["O", 0.2457, 0.6498, 0.426], ["Er", 0.865, 0.0193, 0.2251], ["Si", 0.4729, 0.8049, 0.1163], ["N", 0.8931, 0.1604, 0.0745], ["O", 0.3953, 0.8419, 0.4781], ["O", 0.592, 0.7055, 0.5881], ["N", 0.4494, 0.2376, 0.8082], ["Si", 0.4894, 0.6205, 0.2096], ["Er", 0.2978, 0.6265, 0.8237], ["O", 0.1903, 0.6949, 0.6451], ["N", 0.2271, 0.3535, 0.2388], ["O", 0.6215, 0.377, 0.288], ["O", 0.422, 0.4711, 0.4921], ["Er", 0.4474, 0.3887, 0.6699], ["Si", 0.8656, 0.2776, 0.1577], ["O", 0.466, 0.2357, 0.2391], ["O", 0.1894, 0.1069, 0.6618], ["N", 0.9815, 0.3133, 0.2526], ["O", 0.7967, 0.3292, 0.713], ["O", 0.3928, 0.7844, 0.7327], ["N", 0.7733, 0.6397, 0.451], ["O", 0.483, 0.1014, 0.0093], ["Si", 0.6723, 0.6523, 0.0134], ["Er", 0.7589, 0.7297, 0.2588], ["O", 0.6579, 0.1735, 0.888], ["O", 0.7767, 0.6142, 0.1005], ["Er", 0.2494, 0.4105, 0.4281], ["Si", 0.5284, 0.3509, 0.1811], ["Er", 0.5757, 0.7593, 0.776], ["N", 0.0882, 0.4049, 0.0433], ["O", 0.6173, 0.348, 0.567], ["O", 0.2863, 0.0008, 0.3819], ["O", 0.9418, 0.6674, 0.2546], ["O", 0.2974, 0.9955, 0.1151], ["O", 0.928, 0.5981, 0.6506], ["Er", 0.1297, 0.8161, 0.0601], ["Si", 0.0557, 0.4282, 0.8994], ["Er", 0.4044, 0.6667, 0.5556], ["Si", 0.3801, 0.997, 0.9998], ["O", 0.1207, 0.5456, 0.8467], ["N", 0.7017, 0.1382, 0.5593], ["O", 0.8595, 0.9476, 0.8972], ["Si", 0.5833, 0.9427, 0.3257], ["N", 0.66, 0.8491, 0.3998], ["N", 0.5502, 0.3278, 0.0291], ["O", 0.0503, 0.0836, 0.9026], ["O", 0.8967, 0.8673, 0.3388], ["O", 0.4844, 0.8917, 0.2354], ["N", 0.0187, 0.7197, 0.4744], ["Er", 0.2916, 0.1514, 0.2539], ["Er", 0.631, 0.4956, 0.4399], ["Er", 0.0216, 0.7069, 0.7951], ["Si", 0.747, 0.2786, 0.5885], ["N", 0.7144, 0.7651, 0.9239], ["O", 0.0257, 0.9782, 0.1095], ["O", 0.5063, 0.0359, 0.409], ["O", 0.9078, 0.0759, 0.7088], ["N", 0.5861, 0.7067, 0.1281], ["O", 0.1145, 0.8236, 0.2725], ["Er", 0.8517, 0.0019, 0.548], ["Er", 0.2424, 0.2112, 0.8167], ["N", 0.8447, 0.3309, 0.4844], ["O", 0.1147, 0.5041, 0.5327], ["Er", 0.5592, 0.0977, 0.6959], ["Si", 0.3893, 0.9832, 0.4787], ["Si", 0.8867, 0.6857, 0.5449], ["Si", 0.9648, 0.0038, 0.8118], ["O", 0.9181, 0.4692, 0.8927], ["Si", 0.5264, 0.2162, 0.9311], ["O", 0.1342, 0.6394, 0.1108], ["O", 0.3049, 0.0296, 0.8824]]}, "structure_after_r2scan": {"lattice_angstrom": [[11.598, -0.263, 0.103], [-0.263, 11.408, -0.182], [0.103, -0.182, 11.002]], "sites_fractional": [["O", 0.6102, 0.9465, 0.7716], ["Er", 0.6257, 0.1981, 0.3698], ["O", 0.0845, 0.2794, 0.5361], ["N", 0.812, 0.8103, 0.5976], ["Er", 0.963, 0.5733, 0.0807], ["O", 0.3929, 0.0301, 0.614], ["Er", 0.6618, 0.9803, 0.9507], ["N", 0.4742, 0.8641, 0.978], ["O", 0.0883, 0.3141, 0.8087], ["Si", 0.1973, 0.2113, 0.5732], ["O", 0.2783, 0.3096, 0.6557], ["Si", 0.4903, 0.4591, 0.9943], ["O", 0.6687, 0.0414, 0.2528], ["Si", 0.1111, 0.3227, 0.1674], ["O", 0.8222, 0.3873, 0.0953], ["O", 0.9267, 0.1149, 0.4025], ["O", 0.1364, 0.1861, 0.1003], ["Si", 0.1344, 0.6454, 0.5143], ["Er", 0.2634, 0.517, 0.1116], ["O", 0.197, 0.7887, 0.8799], ["O", 0.0448, 0.8919, 0.7455], ["Er", 0.9772, 0.4026, 0.6469], ["Er", 0.7515, 0.3752, 0.9155], ["O", 0.4419, 0.5842, 0.723], ["Si", 0.0017, 0.7799, 0.3347], ["O", 0.5169, 0.6286, 0.3564], ["N", 0.36, 0.4749, 0.9344], ["N", 0.4654, 0.4813, 0.1584], ["Er", 0.246, 0.906, 0.7279], ["Si", 0.0247, 0.1037, 0.0406], ["O", 0.7953, 0.2296, 0.2794], ["N", 0.3754, 0.6971, 0.1633], ["Si", 0.8405, 0.8197, 0.9704], ["N", 0.6121, 0.5258, 0.9303], ["O", 0.2714, 0.2137, 0.4448], ["Si", 0.699, 0.7628, 0.5083], ["O", 0.791, 0.879, 0.1034], ["Si", 0.9107, 0.2555, 0.3844], ["N", 0.96, 0.7451, 0.9708], ["Er", 0.2926, 0.8134, 0.3038], ["O", 0.243, 0.6496, 0.4143], ["Er", 0.8629, 0.0225, 0.2255], ["Si", 0.4801, 0.7961, 0.1096], ["N", 0.8965, 0.1607, 0.0716], ["O", 0.3904, 0.8416, 0.4714], ["O", 0.5874, 0.705, 0.5824], ["N", 0.4499, 0.2331, 0.8132], ["Si", 0.4887, 0.6194, 0.2149], ["Er", 0.2973, 0.6365, 0.8348], ["O", 0.1902, 0.7014, 0.6415], ["N", 0.2333, 0.3579, 0.2417], ["O", 0.6162, 0.38, 0.299], ["O", 0.4164, 0.4712, 0.508], ["Er", 0.4445, 0.4002, 0.6945], ["Si", 0.8735, 0.2801, 0.1599], ["O", 0.4598, 0.2315, 0.251], ["O", 0.1846, 0.1021, 0.6637], ["N", 0.9884, 0.3134, 0.2589], ["O", 0.7957, 0.3301, 0.7266], ["O", 0.3882, 0.7922, 0.7259], ["N", 0.7689, 0.6407, 0.4433], ["O", 0.4815, 0.0884, 0.0149], ["Si", 0.6733, 0.6455, 0.0048], ["Er", 0.7658, 0.7317, 0.2512], ["O", 0.6553, 0.1682, 0.891], ["O", 0.7805, 0.612, 0.0878], ["Er", 0.2465, 0.4084, 0.4396], ["Si", 0.5209, 0.3497, 0.1921], ["Er", 0.5633, 0.7596, 0.7757], ["N", 0.0915, 0.4115, 0.049], ["O", 0.618, 0.3601, 0.5828], ["O", 0.2947, 0.0025, 0.375], ["O", 0.943, 0.6786, 0.245], ["O", 0.2935, 0.9652, 0.1118], ["O", 0.9192, 0.598, 0.6515], ["Er", 0.1235, 0.8269, 0.0579], ["Si", 0.0646, 0.4238, 0.899], ["Er", 0.3994, 0.6708, 0.5528], ["Si", 0.3808, 0.9788, 0.994], ["O", 0.1268, 0.5422, 0.8359], ["N", 0.696, 0.1465, 0.557], ["O", 0.8601, 0.9451, 0.8912], ["Si", 0.5891, 0.9435, 0.324], ["N", 0.6684, 0.8567, 0.3989], ["N", 0.5464, 0.3219, 0.0374], ["O", 0.056, 0.0772, 0.8957], ["O", 0.9013, 0.876, 0.3436], ["O", 0.4901, 0.8895, 0.2309], ["N", 0.0167, 0.7198, 0.4739], ["Er", 0.2866, 0.1531, 0.2551], ["Er", 0.6163, 0.5048, 0.4537], ["Er", 0.03, 0.7032, 0.7884], ["Si", 0.7437, 0.2876, 0.595], ["N", 0.712, 0.7607, 0.9143], ["O", 0.0224, 0.9834, 0.1139], ["O", 0.5139, 0.0348, 0.4142], ["O", 0.9131, 0.0707, 0.6985], ["N", 0.5907, 0.7013, 0.1281], ["O", 0.1178, 0.8333, 0.2734], ["Er", 0.8363, 0.0022, 0.5408], ["Er", 0.2439, 0.2028, 0.8244], ["N", 0.8509, 0.3378, 0.4964], ["O", 0.1092, 0.5062, 0.5323], ["Er", 0.5551, 0.0983, 0.6943], ["Si", 0.3909, 0.9834, 0.4762], ["Si", 0.8815, 0.6859, 0.5451], ["Si", 0.9679, 0.9968, 0.8], ["O", 0.9286, 0.4608, 0.8868], ["Si", 0.5248, 0.2067, 0.9372], ["O", 0.1418, 0.6483, 0.0958], ["O", 0.3077, 0.0211, 0.8789]]}, "run_times": ["r²SCAN and HSE06 on the channel's crystal in our DFT code (4 atoms): 11 s on 16 vCPUs (Intel Xeon).", "melt, quench and vibrations of the glass with PET-MAD, 6 runs (111 atoms): 988 to 1,583 s each on 4 vCPUs (AMD EPYC, Intel Xeon).", "r²SCAN relaxation of the glass in our DFT code, 6 runs (111 atoms): 301 to 772 s each on 16 vCPUs (Intel Xeon).", "levels of the glass in our DFT code, once with HSE06 and twice with dielectric-dependent PBE0, 6 runs (111 atoms): 330 to 475 s each on 16 vCPUs (Intel Xeon).", "melt and quench of the insulator on the channel with PET-MAD, 10 runs (292 atoms): 829 to 1,209 s each on 16 vCPUs (AMD EPYC, Intel Xeon).", "r²SCAN relaxation of the stack in our DFT code, 10 runs (382 atoms): 463 to 908 s each on 16 vCPUs (Intel Xeon)."]}